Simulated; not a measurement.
{"formula": "Si", "space_group": "Pm-3n", "property": "band gap under pressure", "method": {"name": "r²SCAN, from cells of slightly less and more volume with the shape and atoms relaxed, at 0 K", "program": "dft", "known_error": "In our tests of r²SCAN on nine mostly stiff crystals without moments, the gap's dE/d ln V was on average 1.0 eV from the measured one and its dE/dP 7 meV per GPa, though a soft crystal's error per GPa can be many times that."}, "notes": ["The remaining notes are on the crystal's structure and ground state.", "The gap in r²SCAN is typically 20 to 30% too narrow, by our tests."], "caution": "The crystal's structure or ground state is in some doubt; see the notes after the results.", "values": {"gap_slope_with_pressure_meV_per_GPa": -32.3, "gap_slope_with_log_volume_eV": 2.65, "least_direct_gap_slope_with_log_volume_eV": 2.61, "hydrostatic_bulk_modulus_GPa": 82.3}, "measured": ["Measured on Si (Fd-3m): bulk modulus 97.83 GPa (single crystal, from elastic constants).", "Measured on Si (cubic): bulk modulus 97.8 GPa (single crystal, 293 K, from single-crystal elastic constants).", "Measured on Si (Fd-3m): bulk modulus 98.8 GPa (300 K).", "Measured on Si (Fd-3m): pressure slope of the gap -14 meV/GPa (indirect).", "Measured on Si (Fd-3m): pressure slope of the gap -14.1 meV/GPa.", "Measured on Si (diamond, Fd-3m): pressure slope of the gap -14.1 meV/GPa (300 K)."], "structure": {"cell": {"a": 10.188}, "sites": [["Si", "6c", 0.25, 0, 0.5], ["Si", "16i", 0.1837, 0.1837, 0.1837], ["Si", "24k", 0, 0.3079, 0.1172]], "relaxed_in": "r²SCAN", "starting_structure": "a calculated one from the Alexandria database"}, "ground_state": {"method": "r²SCAN", "program": "dft", "energy_above_hull_meV_per_atom": 93, "band_gap_eV": 1.42, "magnetic_order": "none"}, "notes_on_the_results": {"notes": ["With 2% less and more volume (steps of 0.02 in ln V), and the shape and atoms relaxed, the pressure changes by +1.72 and −1.58 GPa, which is a bulk modulus of 82.3 GPa.", "The r²SCAN gap changes by −54 meV when squeezed and by +52 meV when stretched, so dE/d ln V is 2.65 eV and dE/dP is −32.3 meV per GPa.", "The least direct gap changes by −53 meV when squeezed and by +51 meV when stretched, so its dE/d ln V is 2.61 eV and its dE/dP is −31.7 meV per GPa.", "The remaining notes are on the crystal's structure and ground state.", "Another structure of this formula, a measured one (COD 4104917) in space group Fd-3m, lies 93 meV per atom below the crystal."]}, "run_times": {"this_property": ["r²SCAN relaxation in a fixed cell, 3 runs (46 atoms, 54 k-points, 3 steps): 18 s each on 16 vCPUs (AMD EPYC), summing to 54 s.", "r²SCAN single point with band energies, 5 runs (46 atoms, 3×3×3 k-mesh, bands at 24 k-points): 16 to 20 s each on 16 vCPUs (AMD EPYC), summing to 94 s.", "Together these used 39 vCPU-minutes."]}}